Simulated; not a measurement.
{"formula": "Th4PdPt3", "space_group": "Pmm2", "property": "Bader charges", "method": {"name": "r²SCAN, with Bader's analysis of the density", "program": "our DFT code", "known_error": "In our tests on over 100 crystals, our DFT code's and VASP's mean charges of an element differed by 0.01 e in the median, and by about 0.3 e at most, in perchlorates, where our DFT code's match a calculation with all the electrons."}, "notes": ["Sites are numbered by element in the order of the structure's list, and are given only where an element's atoms differ by 0.05 e or more.", "A Bader charge is not an oxidation state: in a salt it's usually smaller, and in an alloy it also counts how the atoms share the space.", "Our own script averages the atoms' charges, and gives any maximum of the density on a bond between two like atoms of a non-metal or metalloid to those atoms.", "Electrons between the atoms, as in an electride, count as an atom's unless the density has a maximum there.", "The values leave out spin–orbit coupling."], "structure": {"cell": {"a": 3.926, "b": 4.46, "c": 11.274}, "sites": [["Th", "1a", 0, 0, 0], ["Th", "1b", 0, 0.5, 0.2703], ["Th", "1c", 0.5, 0, 0.497], ["Th", "1d", 0.5, 0.5, 0.7695], ["Pd", "1a", 0, 0, 0.7259], ["Pt", "1b", 0, 0.5, 0.5395], ["Pt", "1c", 0.5, 0, 0.2298], ["Pt", "1d", 0.5, 0.5, 0.0364]], "relaxed_in": "r²SCAN", "starting_structure": "a calculated one from the Alexandria database"}, "values": {"mean_charges_e": {"Th": 1.75, "Pd": -1.49, "Pt": -1.84}, "charges_of_unlike_sites_e": {"Th1": 1.76, "Th2": 1.8, "Th3": 1.76, "Th4": 1.68, "Pt1": -1.88, "Pt2": -1.82, "Pt3": -1.82}, "mean_basin_volumes_Å3": {"Th": 22.5, "Pd": 25.0, "Pt": 27.4}}, "ground_state": {"method": "r²SCAN", "program": "our DFT code", "energy_above_hull_meV_per_atom": 0, "magnetic_order": "none"}, "run_times": {"this_property": ["Our DFT code, r²SCAN single point with Bader charges (8 atoms, 432 k-points): 29 s on 4 vCPUs (AMD EPYC)."]}}